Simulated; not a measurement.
{"formula": "Pb4SeS3", "space_group": "R-3m", "property": "relaxed structure and formation energy", "method": {"name": "r²SCAN+rVV10", "program": "dft"}, "notes": ["A learned potential took the relaxation's first steps, and DFT finished it. No distortion of lower symmetry was looked for, except any that an order of spins or orbitals brings, so the crystal may be unstable against one.", "The values with spin–orbit coupling rest on a further run, with no atom moved. All the others leave it out. In our tests on four compounds of Pb, formation energies lay 0.12 eV per atom below measured enthalpies on average without the coupling, and 0.03 below with it.", "The hull is built from a list of measured and predicted phases of these elements, in the same method. Most of those were relaxed by a learned potential and then loosely by DFT, which in a few left the potential's cell as it was.", "Without spin–orbit coupling, which lowers free atoms of Tl, Pb, Bi and Po, the cohesive energy is too high.", "A label such as Pb1 counts that element's sites, in the structure's order.", "The formation energy is relative to fcc Pb, trigonal Se and orthorhombic S₈.", "Our list of phases has no other structure of this formula, so none was compared.", "The relaxed crystal is itself among the listed phases, one from the Materials Project.", "Its two gaps alone don't show whether spin–orbit coupling has inverted the bands.", "Without spin–orbit coupling, the gap in r²SCAN+rVV10 of a compound of Pb, Bi or Po can be far wider than the real one, as it is in PbTe and Bi₂Te₃.", "With spin–orbit coupling a gap in r²SCAN+rVV10 is usually too narrow, unless the bands are inverted, so it needn't be nearer the real one than the gap without."], "caution": "Some of these results are doubtful; see the notes after them.", "structure": {"cell": {"a": 4.237, "c": 41.518}, "sites": [["Pb", "6c", 0, 0, 0.1258], ["Pb", "6c", 0, 0, 0.3773], ["Se", "3a", 0, 0, 0], ["S", "3b", 0, 0, 0.5], ["S", "6c", 0, 0, 0.2485]], "relaxed_in": "r²SCAN+rVV10", "before_relaxation": {"source": "a calculated one from the Materials Project", "space_group": "R-3m", "cell": {"a": 4.261, "c": 41.75}, "sites": [["Pb", "6c", 0, 0, 0.1256], ["Pb", "6c", 0, 0, 0.3772], ["Se", "3a", 0, 0, 0], ["S", "3b", 0, 0, 0.5], ["S", "6c", 0, 0, 0.2487]]}}, "values": {"formation_energy_eV_per_atom": -0.667, "energy_above_hull_meV_per_atom": 4, "cohesive_energy_eV_per_atom": 3.71, "band_gap_eV": 0.57, "gap_is_direct": true, "least_direct_gap_eV": 0.57, "density_g_per_cm3": 7.75, "volume_Å3_per_atom": 26.89, "magnetic_order": "none", "formation_energy_with_spin_orbit_eV_per_atom": -0.551, "band_gap_with_spin_orbit_eV": 0.08, "least_direct_gap_with_spin_orbit_eV": 0.08, "dimensions_of_bonding": 3, "is_polar": false, "nearest_neighbours_Å": {"Pb–S": 2.98, "Pb–Se": 3.05}, "neighbours": {"Pb1": "6 S at 2.98 Å [PbS₆ octahedron]", "Pb2": "3 S at 2.98 Å and 3 Se at 3.05 Å [PbS₃Se₃ octahedron]", "Se": "6 Pb at 3.05 Å", "S1": "6 Pb at 2.98 Å", "S2": "6 Pb at 2.98 Å"}, "lowest_mixture_of_other_formulas": [{"formula": "PbS", "space_group": "Fm-3m", "share_of_atoms": 0.75, "formation_energy_eV_per_atom": -0.671, "structure_is_from": "the Materials Project"}, {"formula": "PbSe", "space_group": "Fm-3m", "share_of_atoms": 0.25, "formation_energy_eV_per_atom": -0.669, "structure_is_from": "the Materials Project"}], "energy_above_that_mixture_meV_per_atom": 4}, "notes_on_the_results": {"notes": ["With a gap as narrow as this crystal's, r²SCAN+rVV10 can put the wrong valley lowest, as it does in Ge.", "Through its 6 S, Pb1 shares edges with 12 Pb, and corners with 6 Pb (Pb–S–Pb 180°). Through its 3 Se and 3 S, Pb2 shares edges with 12 Pb, and corners with 6 Pb (Pb–S/Se–Pb 180°).", "No moments survive from a start with parallel spins.", "The band gap is direct, at Γ. The conduction bands are as low at the zone-boundary point k = (0, 0.5, 1), to within 0.01 eV. Here k is in the reciprocal axes of the conventional cell."], "on_the_method": {"known_error": "On compounds with a large volume per atom in our tests, it missed measured formation enthalpies by 0.06 eV per atom and volumes by 1.7% on average. Its competing phases and elements may have used any of our builds. Put on one zero, their energies agreed within 0.13 meV per atom in nine of ten, but about one magnetic run in fifty ended in another state."}}, "run_times": {"relaxation_and_ground_state": ["r²SCAN+rVV10 single point, 2 runs (8 atoms): 4 s (49 k-points, spin-polarised) and 7 s (100 k-points) on 4 vCPUs.", "r²SCAN+rVV10 relaxation, 2 runs (8 atoms): 10 s (196 k-points, 4 steps) and 13 s (100 k-points, 5 steps) on 4 vCPUs.", "r²SCAN+rVV10 single point with band energies, 2 runs (8 atoms, 121 k-points): 18 s (bands at 21 k-points) and 19 s (bands at 88 k-points) on 4 vCPUs (Intel Xeon).", "r²SCAN+rVV10+SOC single point with band energies, 2 runs (8 atoms, 100 k-points): 16 s (with a search for the band edges over many further k-points) and 17 s (bands at 7 k-points) on 4 vCPUs.", "Together these used 6.9 vCPU-minutes."]}}